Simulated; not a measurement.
{"formula": "Li3TeI", "space_group": "P2_1/m", "property": "effective masses", "method": {"name": "r²SCAN+rVV10 without spin–orbit coupling or phonons, as the bare bands' conductivity masses, averaged over each edge's carriers at 300 K", "program": "The DFT code and BoltzTraP2 26.3.1", "known_error": "In our tests against HSE06 with spin–orbit coupling, r²SCAN's mean masses were 8% off for the electrons of 12 semiconductors and 13% off for the holes of nine, which were mostly too light."}, "notes": ["A carrier's mass is the harmonic mean over directions.", "The distance to the next band is the least at one k-point, among the states within 0.1 eV of the edge.", "Spin–orbit coupling on its heavy atoms can change the masses markedly.", "Values are capped at 50 mₑ. A heavier mass is only rough, and the interpolation's noise can make it far too light.", "Coordinates of k are in the reciprocal axes of the conventional cell.", "The remaining notes are on the crystal's structure and ground state.", "The gap in r²SCAN+rVV10 is typically 20 to 30% too narrow, by our tests.", "With spin–orbit coupling a gap in r²SCAN+rVV10 is usually too narrow, so it needn't be nearer the real one than the gap without."], "caution": "Some of these results are doubtful; see the notes after them.", "values": {"electron_mass_mₑ": 0.45, "electron_masses_by_direction_mₑ": {"along b": 0.38, "at 13° from [101]": 0.44, "at 14° from [10−1]": 0.55}, "electron_density_of_states_mass_mₑ": 0.62, "effective_density_of_conduction_states_at_300_K_per_cm3": 1.2e+19, "conduction_bottom_at": "Γ", "distance_to_the_next_conduction_band_eV": 0.0, "hole_mass_mₑ": 0.96, "hole_masses_by_direction_mₑ": {"along a": 0.52, "along b": 0.85, "normal to the ab plane": "over 50"}, "hole_density_of_states_mass_mₑ": 2.1, "effective_density_of_valence_states_at_300_K_per_cm3": 7.7e+19, "valence_top_at": "zone-boundary point k = (0, 0, 0.5)", "distance_to_the_next_valence_band_eV": 0.0}, "structure": {"cell": {"a": 7.745, "b": 4.563, "c": 7.972, "beta": 106.61}, "sites": [["Li", "2e", 0.108, 0.25, 0.1303], ["Li", "2e", 0.3682, 0.25, 0.8875], ["Li", "2e", 0.6331, 0.25, 0.6217], ["Te", "2e", 0.7432, 0.25, 0.9757], ["I", "2e", 0.2523, 0.25, 0.5113]], "relaxed_in": "r²SCAN+rVV10", "starting_structure": "a calculated one from the Alexandria database"}, "ground_state": {"method": "r²SCAN+rVV10", "program": "dft", "energy_above_hull_meV_per_atom": 37, "magnetic_order": "none"}, "notes_on_the_results": {"notes": ["Holes, whose edge lies at the zone-boundary point k = (0, 0, 0.5): 0.52 mₑ along a, 0.85 along b and 52 normal to the ab plane, with a harmonic mean of 0.96. Their density-of-states mass, with all bands and valleys, is 2.10 mₑ. At the edge's own wavevector, the next band lies 0.08 eV lower. Among the states within 0.1 eV of the edge, that vertical distance falls to zero.", "With spin–orbit coupling the valence top is at Γ, so the holes' masses may differ from these."]}, "run_times": {"this_property": ["r²SCAN+rVV10 single point with band energies, 5 runs (10 atoms, 32 k-points): from 4 s (bands at 66 k-points) to 23 s (bands at 320 k-points) on 16 vCPUs, summing to 67 s.", "r²SCAN+rVV10 single point with band energies (10 atoms, 32 k-points, bands at 30 k-points): 18 s on 4 vCPUs (Intel Xeon).", "BoltzTraP2, band interpolation and Boltzmann transport (10 atoms, 4 bands, 605 irreducible k-points): 24 s on 4 vCPUs (AMD EPYC).", "Together these used 21 vCPU-minutes."]}}